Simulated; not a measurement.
{"formula": "BaAg2VSe3S", "space_group": "P1", "property": "surface energy and work function", "of": {"face": "(1 0 0)", "terminations": ["Se, with Ag at 1.01 Å beneath it as cut", "Ba, with S at 0.71 Å beneath it as cut"]}, "method": {"name": "r²SCAN+rVV10 on a slab", "program": "dft", "known_error": "In our r²SCAN tests on four faces of Fe and Ni, work functions were 0.25 to 1.0 eV too low, and Fe's mean surface energy matched measurement; other magnets' are untested."}, "notes": ["The slab was started in the crystal's magnetic order, and no other was tried at the face.", "The surface stress is rough: in our test on one face of a metal, it went from 0.8 to 1.9 N/m with the mesh and the thickness.", "The moments are sizes, for each element's outermost atoms, however deep those lie. Each is within a sphere whose radius is about 0.4 of its atom's shortest bond, so a change in that bond at the face changes the value by that alone.", "The cut breaks 10.8 Ba–Se (3.34 to 3.39 Å), 2.7 Ag–S (2.87 Å) and 2.7 Ag–Se (2.93 Å) bonds per nm², for the two new faces together.", "The slab's two sides differ, so its energy and stress are their means, and any pair of numbers is in the order of the terminations.", "The slab is bare and stoichiometric. A learned potential (PET-OMat) chose its cut and starting positions, from which r²SCAN+rVV10 relaxed it, with its middle held. A reconstruction may have been missed, and no other thickness was tried.", "The remaining notes are on the crystal's structure and ground state.", "Without a U, r²SCAN+rVV10 can turn an insulating sulfide or selenide with moments into a metal, as r²SCAN did GaV₄S₈ in our tests, though most such metals had no gap in HSE06 either.", "r²SCAN+rVV10 can give a metal moments that are too large, or that the real one lacks, and can choose the wrong order."], "structure": {"cell": {"a": 6.395, "b": 6.406, "c": 6.444, "alpha": 115.96, "beta": 111.51, "gamma": 100.64}, "sites": [["Ag", "1a", 0, 0, 0], ["Ag", "1a", 0.3429, 0.3703, 0.0054], ["Ba", "1a", 0.6767, 0.183, 0.4891], ["V", "1a", 0.1918, 0.6607, 0.4727], ["Se", "1a", 0.1515, 0.029, 0.4961], ["Se", "1a", 0.2168, 0.7072, 0.8686], ["Se", "1a", 0.8138, 0.328, 0.1009], ["S", "1a", 0.5454, 0.6626, 0.4988]], "relaxed_in": "r²SCAN+rVV10", "starting_structure": "a calculated one from the Open Quantum Materials Database", "slab": {"atoms": 16, "thickness_A": 10.8, "surface_cell": {"a": 6.41, "b": 6.44, "gamma": 116.0}}}, "values": {"mean_surface_energy_J_per_m2": 0.59, "work_function_eV": [5.25, 1.81], "mean_tensile_surface_stress_averaged_over_directions_N_per_m": 0.1, "outer_atoms_move_out_from_slab_middle_A": [{"Se": -0.21}, {"Ba": -0.41}], "moment_within_spheres_of_topmost_atoms_μB": [{"V": 0.13}, {"V": 1.71}], "their_moment_within_spheres_in_the_crystal_μB": [{"V": 1.04}, {"V": 1.04}]}, "ground_state": {"method": "r²SCAN+rVV10", "program": "dft", "energy_above_hull_meV_per_atom": 71, "magnetic_order": "ferromagnetic"}, "notes_on_the_results": {"notes": ["Another cut of this face gives 0.55 J/m², as the mean of its two sides."]}, "run_times": {"this_property": ["The learned potential PET-OMat, first guess at the structure, which DFT may not use (8 atoms): 10 s on 4 vCPUs (Intel Xeon).", "The learned potential PET-OMat, screening and relaxations of candidate slabs, 3 runs (at most 96 atoms): from 46 s (1 face) to 3.7 min (13 faces) on 16 vCPUs, summing to 5.5 min.", "r²SCAN+rVV10 relaxation in a fixed cell, 5 runs (spin-polarised, cell with vacuum): from 58 s (16 atoms, 36 k-points, 6 steps) to 8.1 min (32 atoms, 24 k-points, 6 steps) on 16 vCPUs, summing to 23 min.", "r²SCAN+rVV10 single point, 10 runs (spin-polarised): from 50 s (16 atoms, 81 k-points, cell with vacuum) to 7.2 min (16 atoms, 480 k-points) on 16 vCPUs, summing to 30 min.", "r²SCAN+rVV10 single point with band energies, 2 runs (16 atoms, 81 k-points, bands at 20 k-points, spin-polarised, cell with vacuum): 80 s to 2.5 min each on 16 vCPUs.", "Together these used 17 vCPU-hours.", "These runs were for 5 cuts of its faces together."]}}